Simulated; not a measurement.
{"formula": "KCuMnCl5", "space_group": "C2/c", "property": "magnetic ordering temperature, exchange couplings and magnons", "method": {"name": "r²SCAN+U+rVV10 (U = 1.7 eV on Mn) fit to collinear orders' energies, with a classical Monte Carlo", "program": "The DFT code and UppASD 6.0.2", "known_error": "On oxides and fluorides with a U it was mostly too low, and came within a quarter of the measured ordering temperature for 7 of 9 in our first test but only 1 of 11 in a second, where it gave 0.1 to 2 times the measured one, and it was far too high for a ferromagnetic iodide."}, "notes": ["The couplings are from the energies of collinear orders, with the relaxed crystal held. 16 runs were made, in cells of up to 32 atoms. The k-meshes have 48 to 100 points.", "The Curie–Weiss temperature is much rougher than an ordering temperature, and can have the wrong sign where couplings compete.", "A coupling's neighbours are the number of such pairs that an atom of its first site has, on average.", "With the same couplings, quantum spins S would have mean-field and Curie–Weiss temperatures (S + 1)/S times as large as these classical ones.", "With a U the couplings and magnons may still be too strong. Classical spins order too low, which can hide that in the temperature.", "The remaining notes are on the crystal's structure and ground state.", "r²SCAN binds monovalent Cu in halides too weakly against divalent Cu and the metal, by 0.3 to 0.5 eV for each Cu atom in our tests against measurement. So it makes the real CuCl, CuBr and CuI unstable, and halides with less Cu too stable.", "r²SCAN+U+rVV10 can choose the wrong magnetic order, or give one to a crystal that really has none."], "caution": "The crystal's structure or ground state is in some doubt; see the notes after the results.", "values": {"curie_temperature_K": null, "mean_field_temperature_K": 303, "curie_weiss_temperature_K": 303, "model_keeps_the_order": true, "magnon_bandwidth_meV": 77, "spin_wave_stiffness_meV_Å2": 116, "exchange_stiffness_pJ_per_m": 0.95, "mean_spins_with_what_they_induce_μB": {"Mn": 4.0}, "chief_couplings": [{"pair": "Mn–Mn", "distance_Å": 4.57, "neighbours": 2, "J_meV": 3.4}, {"pair": "Mn–Mn", "distance_Å": 7.05, "neighbours": 2, "J_meV": 2.7}, {"pair": "Mn–Mn", "distance_Å": 7.05, "neighbours": 2, "J_meV": 2.0}, {"pair": "Mn–Mn", "distance_Å": 7.55, "neighbours": 2, "J_meV": 30.3}, {"pair": "Mn–Mn", "distance_Å": 7.6, "neighbours": 4, "J_meV": 2.5}, {"pair": "Mn–Mn", "distance_Å": 7.85, "neighbours": 2, "J_meV": -4.0}]}, "structure": {"cell": {"a": 7.848, "b": 11.712, "c": 9.15, "beta": 110.86}, "sites": [["K", "4e", 0, 0.333, 0.25], ["Cu", "4e", 0, 0.6742, 0.25], ["Mn", "4a", 0, 0, 0], ["Cl", "4e", 0, 0.0708, 0.25], ["Cl", "8f", 0.0816, 0.2061, 0.5934], ["Cl", "8f", 0.1687, 0.4473, 0.9368]], "relaxed_in": "r²SCAN+U+rVV10 (U = 1.7 eV on Mn)", "starting_structure": "a calculated one from the Alexandria database"}, "ground_state": {"method": "r²SCAN+U+rVV10", "program": "dft", "energy_above_hull_meV_per_atom": 53, "magnetic_order": "ferrimagnetic"}, "notes_on_the_results": {"notes": ["They are fitted to E = −Σ J e·e over pairs of unit vectors, so a positive J favours parallel spins. There are 7 couplings, out to 9.1 Å, which take in those of longer bonds. Of the couplings, 1 is too small to tell from none, and taken as none. The fit has no separate term for one bond within that reach, at 9.13 Å, so its coupling is either missing or taken in by others. The fit misses the energies by 1.1 meV per spin, where those energies span 78 meV per spin. So large a misfit could hide weak couplings that matter, so the results are rough. In this method it is a metal, whose couplings can reach much further than these cells show, so the fit is rougher than an insulator's.", "All of one atom's couplings add up to: Mn +78.4 meV.", "In the model this order is stable against every small turn, so no spiral, canting or other order lies lower.", "In a classical Monte Carlo (UppASD) it orders at 164 K, against 303 K in mean field. In one direction the order has next to no stiffness, so the Monte Carlo's figure depends much on the shape of the sample that was simulated, and isn't given as a value.", "The magnons are from linear spin-wave theory without anisotropy. Their stiffness is the geometric mean of three principal values that run from 11 to 850 meV Å². The higher magnons would be broadened by the electrons' spin flips.", "The remaining notes are on the crystal's structure and ground state.", "The gap depends on the magnetic order: on the k-points of the final runs in r²SCAN+U+rVV10, an order with opposed spins at +4.8 meV per Cu or Mn atom has a gap of about 0.5 eV, where the given order has none.", "The crystal has moments on Cu, which has no U, and in our tests on such compounds so narrow a gap in r²SCAN+U+rVV10 was typically a seventh of HSE06's."]}, "run_times": {"this_property": ["r²SCAN+U+rVV10 single point, 16 runs (spin-polarised): from 16 s (16 atoms, 100 k-points) to 2.1 min (32 atoms, 64 k-points) on 16 vCPUs, summing to 16 min.", "UppASD, classical Heisenberg Monte Carlo temperature scan with the model's ground state and spin waves (2 spins and 14 couplings per cell, supercells of some thousands of spins): 14 s on 16 vCPUs (Intel Xeon).", "Together these used 4.2 vCPU-hours."]}}